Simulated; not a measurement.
{"title": "the dangling bond of (*Si)₂(*SiH)Si• taking Cl from BCl₃, on Si(100)-(2×1), with one H on each dimer atom", "sort": "a dangling bond's halogenation", "process": "chemical etching, by neutral molecules or atoms in a vacuum, with no ions, light or solvent", "equation": "(*Si)₂(*SiH)Si• + BCl₃(g) → (*Si)₂(*SiH)SiCl + BCl₂(g)", "notation": "A star marks an atom that is bound to the rest of the solid, a dot a dangling bond, and (g) one molecule or atom in the gas.", "surface": "Si(100)-(2×1), with one H on each dimer atom. On the reacting Si atom, H was taken off, which leaves a dangling bond.", "molecules": ["BCl₃, boron trichloride"], "series": [{"series": "A dangling bond takes a halogen from a molecule (the surface: Si(100)-(2×1), with one H on each dimer atom; the site: 1; the atom's end groups: none; the atom's bonds to the solid: 3)", "what_changes": "the etchant", "here": "BCl₃"}, {"series": "A dangling bond takes a halogen from a molecule (the etchant: BCl₃; the atom's end groups: none; the atom's bonds to the solid: 3)", "what_changes": "the surface and its site", "here": "Si(100)-(2×1), with one H on each dimer atom; site 1; (*Si)₂(*SiH)Si"}], "method": {"slab": "The slab was cut from the bulk crystal, with 7 atomic layers and an H-capped back. The lowest 2 layers and their H are held. For this record DFT relaxed all but the 32 held atoms of the slab's 79 (Si₅₆H₂₃), in a periodic cell of 10.87 by 10.87 Å at 90° (1.18 nm²) that is 27.5 Å high. The cell's sides and the held atoms' places were set beforehand, with our DFT code, another plane-wave PAW code.", "dft": "Plane-wave PAW DFT in VASP 6.6.1, with a cutoff of 500 eV, a 2×2 mesh of k-points shifted from Γ by 0.5 and 0.5 of a step, Gaussian smearing of 0.01 eV and a dipole correction. Each gas is one molecule in a box, at the same cutoff. The PAW datasets are VASP's B_GW, Cl_h, H_GW and Si, whose projectors are applied in real space on slabs. Structures were converged on r²SCAN+rVV10's own forces, to 0.03 eV/Å unless a doubt says otherwise, by our optimiser, in which a learned potential only chooses the next point. Each energy is then a single point from a fresh start, with its total moment held at a whole number. Where a closed shell on a slab had orbitals that polarise easily, or a narrow gap, a start with opposed moments was tried too, and a triplet if that won, if the gap was narrow or, in r²SCAN+rVV10, if one atom had filled and empty levels close together. A molecule with a small gap was tried at other total moments. Other methods began from r²SCAN+rVV10's moments, and on a slab kept an open shell's total. The lowest state is given, and that search can miss a lower one. The values in HSE06-D3(BJ), rev-vdW-DF2 and RPBE are such single points on r²SCAN+rVV10's structures, and not those methods' own minima or saddles. RPBE has no dispersion term, so can put a state that dispersion binds, as it does a large adsorbed molecule, far too high. Short launches in RPBE start each run, seed its spins, and print the charges of r²SCAN+rVV10's orbitals, which they then hold still. Their energies and forces, of which VASP can warn, aren't used. HSE06's exact exchange is on VASP's coarser grid (PRECFOCK = Fast), which by an estimate puts about 1% of such cases off by 0.02 to 0.05 eV, or over 10% of a small value.", "search": "Paths were searched with the potential PET-MAD (PET-MAD-S 1.6, learned from r²SCAN without spin), with D3(BJ) added. From 1 choice of reacting atoms it relaxed 80 poses with the bonds half made, tried to climb from 16 of them to saddles, and drove the bonds from 26 other starts, and found 7 paths, repeats included. One of the lowest paths was then tried in DFT. Each saddle has a negative curvature in DFT, and was followed down on both sides. A lower path, or another reaction altogether, may exist. Any barrier between the gas and the path's start wasn't searched for in DFT. Beside those counts, a second search from 40 new starts, with another learned potential, offered DFT one further path. The path that is given came from it. The lowest product was also sought by a second search, from new starts.", "clusters": "A value “on a cluster” is the slab's in HSE06-D3(BJ), plus the named method's less HSE06-D3(BJ)'s on H9BCl3Si4, which is cut from each structure around the reacting atoms, with H on its 8 cut bonds. A gas is its own cluster. Those runs are PySCF's, all-electron and scalar-relativistic (X2C), with density fitting and no counterpoise correction. The functionals are in x2c-TZVPPall with added diffuse functions, and the VV10 and rVV10 terms are evaluated on densities that were converged without them. CCSD(T) is on restricted Hartree–Fock orbitals in x2c-TZVPPall, with a frozen core, and without the empty natural orbitals that MP2 and HSE06 hardly fill. MP2 adds those orbitals and the step to x2c-QZVPPall with diffuse functions, without extrapolating. Whatever the cluster leaves out, such as most of a molecule's binding by dispersion, stays the hybrid's. As a test of the cut, the change from r²SCAN+rVV10 to HSE06-D3(BJ) in the barrier differs by 0.03 eV between cluster and slab, or 3% of that value. In six steps of deposition, ωB97M-V's values on a cluster lay a mean 0.07 eV (6%) from its values on the whole slab in our DFT code, mostly binding more, and 0.19 eV (25%) for one adsorption.", "zero_point_terms": "They are harmonic, from the vibrations of 9 atoms at and around the reacting bonds, with all the others held. DFT's are from central differences of 0.03 Å, which soften the turning of an X–H, so that a free H₂'s or HF's reads up to about 200i cm⁻¹. "}, "known_errors": ["For five abstractions of H from silanes and germane by H or Br atoms in the gas, whose measured activation energies are 0.03 to 0.22 eV, r²SCAN+rVV10 and HSE06-D3(BJ) gave no barrier, and CCSD(T) on r²SCAN+rVV10's paths was 67% too low, so all missed our mark. These checks, and any counts of repeated searches, are from calculations in our DFT code, another code. The quickest 26 of 28 steps that were searched afresh in both codes had the same sort of outcome, though in one a search found only a part of the path. Their r²SCAN+rVV10 barriers and other energies differed by a mean 0.018 eV (under 2%), and by at most 0.05 eV but for two reaction energies (0.13 and 0.28 eV), whose searches probably found different products. The other 2 weren't compared.", "In a random 44 steps with a whole barrier, a harder search from another seed moved that by a mean 0.04 eV (3%), and lowered no highest saddle by over 0.05 eV, but in two it found only a barrier 0.3 or 0.5 eV (5 or 48%) higher. Of eight with a partial or stray path, it lowered one by 1.05 eV (75% of those barriers' mean). Of 11 with no barrier, it gave a saddle in one. ", "Energies are electronic ones, extrapolated to no smearing, with no zero-point, thermal or entropy terms and no spin–orbit coupling. They hold for this slab and coverage, and the slab's size wasn't varied for this case."], "doubts": ["Semilocal DFT spreads an unpaired electron too widely, which usually lowers a radical's barriers, and can remove them.", "This is the flat monohydride, whereas a wafer that was last cleaned in HF is rougher and richer in H."], "reacting_bonds": {"mechanism_searched": "The reacting Si atom takes Cl from the molecule, whose rest leaves as a radical.", "site_and_mechanism": "directly", "bonds_to_form": ["Si49–Cl81"], "bonds_to_break": ["Cl81–B80"]}, "outcome": "One saddle was found on the path. The step's largest rise is from the path's start to the products apart.", "values": [{"quantity": "barrier", "definition": "The energy of the saddle less that of the path's start.", "eV": {"r²SCAN+rVV10": 1.12, "CCSD(T) on a cluster": 1.17, "HSE06-D3(BJ)": 1.22, "rev-vdW-DF2": 1.24, "RPBE": 0.96, "ωB97M-V on a cluster": 1.21}, "agreement": "The slab's 3 methods with dispersion span 0.12 eV, or 11% of r²SCAN+rVV10's value.", "zero_point_term_to_add_eV": {"r²SCAN+rVV10": -0.03}}, {"quantity": "saddle's energy from the gas", "definition": "The energy of the saddle less that of the reactants apart. It's negative where the saddle lies below the gas's level.", "eV": {"r²SCAN+rVV10": 0.6, "CCSD(T) on a cluster": 0.75, "HSE06-D3(BJ)": 0.63, "rev-vdW-DF2": 0.62, "RPBE": 1.24, "ωB97M-V on a cluster": 0.76}, "agreement": "The slab's 3 methods with dispersion agree on the sign, and span 0.03 eV, or 5% of r²SCAN+rVV10's value. RPBE, without dispersion, has the same sign as r²SCAN+rVV10.", "zero_point_term_to_add_eV": {"r²SCAN+rVV10": -0.03}}, {"quantity": "reverse barrier", "definition": "The energy of the saddle less that of the path's end.", "eV": {"r²SCAN+rVV10": 0.04, "CCSD(T) on a cluster": 0.13, "HSE06-D3(BJ)": 0.06, "rev-vdW-DF2": 0.01, "RPBE": 0.18, "ωB97M-V on a cluster": 0.13}, "agreement": "The slab's 3 methods with dispersion span 0.05 eV.", "zero_point_term_to_add_eV": {"r²SCAN+rVV10": 0.0}}, {"quantity": "largest rise", "definition": "Each method's own largest rise from one state to a later one, between the reactants and the products, among the states that it calculated. In r²SCAN+rVV10 it's from the path's start to the products apart.", "eV": {"r²SCAN+rVV10": 1.3, "CCSD(T) on a cluster": 1.26, "HSE06-D3(BJ)": 1.43, "rev-vdW-DF2": 1.46, "RPBE": 1.24, "ωB97M-V on a cluster": 1.32}, "agreement": "The slab's 3 methods with dispersion span 0.16 eV, or 12% of r²SCAN+rVV10's value.", "zero_point_term_to_add_eV": {"r²SCAN+rVV10": -0.04}}, {"quantity": "adsorption energy", "definition": "The energy of the path's start less that of the reactants apart. It's negative where the gas binds, before any of its bonds parts. In that state it already has a chemical bond to the surface (Si49–B80 at 2.33 Å). Only places near the reacting sites were searched.", "eV": {"r²SCAN+rVV10": -0.53, "CCSD(T) on a cluster": -0.42, "HSE06-D3(BJ)": -0.59, "rev-vdW-DF2": -0.62, "RPBE": 0.28, "ωB97M-V on a cluster": -0.45}, "agreement": "The slab's 3 methods with dispersion agree on the sign, and span 0.09 eV, or 17% of r²SCAN+rVV10's value. RPBE, without dispersion, has the opposite sign to r²SCAN+rVV10.", "zero_point_term_to_add_eV": {"r²SCAN+rVV10": 0.0}}, {"quantity": "reaction energy", "definition": "The energy of the products apart less that of the reactants apart. It's negative where the step releases energy. The surface after was relaxed from this path's end, and may not be in its lowest form.", "eV": {"r²SCAN+rVV10": 0.77, "CCSD(T) on a cluster": 0.85, "HSE06-D3(BJ)": 0.85, "rev-vdW-DF2": 0.84, "RPBE": 0.92, "ωB97M-V on a cluster": 0.87}, "agreement": "The slab's 3 methods with dispersion agree on the sign, and span 0.08 eV, or 10% of r²SCAN+rVV10's value. RPBE, without dispersion, has the same sign as r²SCAN+rVV10.", "zero_point_term_to_add_eV": {"r²SCAN+rVV10": -0.04}}, {"quantity": "reaction energy before anything leaves", "definition": "The energy of the path's end less that of the reactants apart.", "eV": {"r²SCAN+rVV10": 0.55, "CCSD(T) on a cluster": 0.62, "HSE06-D3(BJ)": 0.57, "rev-vdW-DF2": 0.61, "RPBE": 1.06, "ωB97M-V on a cluster": 0.63}, "agreement": "The slab's 3 methods with dispersion agree on the sign, and span 0.06 eV, or 11% of r²SCAN+rVV10's value. RPBE, without dispersion, has the same sign as r²SCAN+rVV10.", "zero_point_term_to_add_eV": {"r²SCAN+rVV10": -0.03}}, {"quantity": "desorption energy of what leaves", "definition": "The energy of the products apart less that of the path's end. It includes the surface's relaxation afterwards, and no barrier to it was searched for.", "eV": {"r²SCAN+rVV10": 0.22, "CCSD(T) on a cluster": 0.23, "HSE06-D3(BJ)": 0.27, "rev-vdW-DF2": 0.23, "RPBE": -0.14, "ωB97M-V on a cluster": 0.24}, "agreement": "The slab's 3 methods with dispersion agree on the sign, and span 0.05 eV, or 23% of r²SCAN+rVV10's value. RPBE, without dispersion, has the opposite sign to r²SCAN+rVV10.", "zero_point_term_to_add_eV": {"r²SCAN+rVV10": -0.01}}], "rate_constants": {"about": "log₁₀ of rates in s⁻¹ over one saddle at one site, by harmonic transition-state theory. Each takes its method's energies, and r²SCAN+rVV10's quantum vibrations of the atoms that the zero-point terms cover, with those under 50 cm⁻¹ raised to that. The spread is that of the methods with dispersion. It isn't the whole error, since tunnelling, other paths, anharmonic motion and the other atoms' entropy are left out. None is given where a barrier is too low for the theory, or from a molecule that the method binds by under 3kT. They haven't been checked against measurements, and aren't rates of growth or etching.", "tables": [{"of": "From the gas over the saddle. It's for a free site and an ideal gas at 1 Torr, and holds while adsorbed molecules mostly desorb again. None is given where they would mostly fill the site. The products lie above this saddle, so the whole step can be far slower.", "rates": [{"celsius": 25, "log10_per_second": {"r²SCAN+rVV10": -8.5, "CCSD(T) on a cluster": -11.1, "HSE06-D3(BJ)": -9.1, "rev-vdW-DF2": -8.9, "RPBE": -19.4, "ωB97M-V on a cluster": -11.2}, "spread_in_decades": 2.7}, {"celsius": 250, "log10_per_second": {"r²SCAN+rVV10": -3.8, "CCSD(T) on a cluster": -5.3, "HSE06-D3(BJ)": -4.2, "rev-vdW-DF2": -4.1, "RPBE": -10.0, "ωB97M-V on a cluster": -5.4}, "spread_in_decades": 1.6}, {"celsius": 600, "log10_per_second": {"r²SCAN+rVV10": -1.1, "CCSD(T) on a cluster": -2.0, "HSE06-D3(BJ)": -1.3, "rev-vdW-DF2": -1.3, "RPBE": -4.9, "ωB97M-V on a cluster": -2.1}, "spread_in_decades": 1.0}]}, {"of": "From the path's start over the saddle. The molecule can desorb instead, so this doesn't rank gases by how readily they react. The products lie above this saddle, so the whole step can be far slower.", "rates": [{"celsius": 25, "log10_per_second": {"r²SCAN+rVV10": -5.6, "CCSD(T) on a cluster": -6.4, "HSE06-D3(BJ)": -7.2, "rev-vdW-DF2": -7.6, "RPBE": null, "ωB97M-V on a cluster": -7.1}, "spread_in_decades": 2.0}, {"celsius": 250, "log10_per_second": {"r²SCAN+rVV10": 2.5, "CCSD(T) on a cluster": 2.1, "HSE06-D3(BJ)": 1.6, "rev-vdW-DF2": 1.4, "RPBE": null, "ωB97M-V on a cluster": 1.6}, "spread_in_decades": 1.1}, {"celsius": 600, "log10_per_second": {"r²SCAN+rVV10": 6.8, "CCSD(T) on a cluster": 6.6, "HSE06-D3(BJ)": 6.3, "rev-vdW-DF2": 6.1, "RPBE": null, "ωB97M-V on a cluster": 6.3}, "spread_in_decades": 0.7}]}, {"of": "Backwards from the path's end over the saddle. The molecule can desorb instead, so this doesn't rank gases by how readily they react.", "rates": [{"celsius": 25, "log10_per_second": {"r²SCAN+rVV10": 11.3, "CCSD(T) on a cluster": 9.7, "HSE06-D3(BJ)": 11.0, "rev-vdW-DF2": null, "RPBE": null, "ωB97M-V on a cluster": 9.9}}, {"celsius": 250, "log10_per_second": {"r²SCAN+rVV10": 11.5, "CCSD(T) on a cluster": 10.7, "HSE06-D3(BJ)": 11.4, "rev-vdW-DF2": null, "RPBE": null, "ωB97M-V on a cluster": 10.7}}, {"celsius": 600, "log10_per_second": {"r²SCAN+rVV10": null, "CCSD(T) on a cluster": null, "HSE06-D3(BJ)": 11.6, "rev-vdW-DF2": null, "RPBE": null, "ωB97M-V on a cluster": null}}]}]}, "notes": ["A separate search over sites and conformers found no product of this equation alone that lies more than 0.05 eV below this path's."], "states": {"about": "All of these are r²SCAN+rVV10's, unless a key names another method. An atom's number is its place in the cell, and a bonded neighbour is any atom within about 1.3 times the sum of the covalent radii, which at a saddle can be a mere contact. Energies count from the surface before the step, with any arriving gas far away. An imaginary wavenumber is from DFT's curvature along a direction that the optimiser's model gave, so its size is roughly a lower limit. Stiff vibrations are the harmonic ones above 1300 cm⁻¹, of the atoms around the reacting bonds alone. An atom's moment is that within its Voronoi cell. A slab's gap and edges are those of the whole thin slab at its k-points, surface states and underside included, so they aren't the material's own. Those points omit Γ, so they can overstate even the slab's gap, and serve only to compare states. Where a molecule has no bound empty level, its LUMO is a state of its box. The dipole is the whole cell's, and is positive where its positive end is on top. Bader's charges are left out where their basins were doubtful, and on a slab with covalent bonds between like atoms, where their signs can mislead. Hirshfeld's are on another scale, and are usually several times smaller. ", "in_order": [{"state": "the surface before the step", "is": "a minimum", "stiff_vibrations_per_cm": [2159], "bonded_neighbours_Å": {"Si49": "Si48 2.34, Si41 2.34, Si52 2.40"}, "hirshfeld_charges_e": {"Si49": 0.01}, "moments_muB": {"cell": 1.0, "Si49": 0.67}, "gap_eV": {"r²SCAN+rVV10": 1.12, "HSE06-D3(BJ)": 1.47}, "band_edges_from_the_vacuum_eV": {"r²SCAN+rVV10": {"highest_filled": -5.1, "lowest_empty": -3.97}, "HSE06-D3(BJ)": {"highest_filled": -5.29, "lowest_empty": -3.82}}, "dipole_e_Å": 0.03}, {"state": "the arriving gas", "is": "a molecule of BCl₃", "lengths_Å": {"Cl81–B80": 1.74}, "bonded_neighbours_Å": {"B80": "Cl81 1.74, Cl82 1.74, Cl83 1.74", "Cl81": "B80 1.74"}, "hirshfeld_charges_e": {"B80": 0.16, "Cl81": -0.05}, "homo_lumo_gap_eV": {"r²SCAN+rVV10": 5.67, "HSE06-D3(BJ)": 6.54}}, {"state": "the path's start", "is": "a minimum", "energy_eV": -0.53, "lengths_Å": {"Si49–Cl81": 3.2, "Cl81–B80": 1.79}, "stiff_vibrations_per_cm": [2189], "bonded_neighbours_Å": {"Si49": "B80 2.33, Si48 2.35, Si41 2.35, Si52 2.40", "B80": "Cl81 1.79, Cl83 1.79, Cl82 1.80, Si49 2.33", "Cl81": "B80 1.79"}, "hirshfeld_charges_e": {"Si49": 0.06, "B80": 0.07, "Cl81": -0.05}, "moments_muB": {"cell": 1.0, "Si49": 0.27, "B80": 0.21}, "gap_eV": {"r²SCAN+rVV10": 0.48, "HSE06-D3(BJ)": 0.84}, "dipole_e_Å": -0.29, "other_bonds_since_the_reactants": "Si49–B80 formed"}, {"state": "the saddle", "is": "a saddle", "energy_eV": 0.6, "lengths_Å": {"Si49–Cl81": 2.15, "Cl81–B80": 2.29}, "angles_deg": {"B80–Cl81–Si49": 121}, "stiff_vibrations_per_cm": [2179], "bonded_neighbours_Å": {"Si49": "Cl81 2.15, Si41 2.35, Si48 2.35, Si52 2.41", "B80": "Cl82 1.75, Cl83 1.76, Cl81 2.29", "Cl81": "Si49 2.15, B80 2.29"}, "hirshfeld_charges_e": {"Si49": 0.09, "B80": 0.05, "Cl81": -0.02}, "moments_muB": {"cell": 1.0, "B80": 0.73}, "gap_eV": {"r²SCAN+rVV10": 0.84, "HSE06-D3(BJ)": 1.35}, "dipole_e_Å": -0.34}, {"state": "the path's end", "is": "a minimum", "energy_eV": 0.55, "lengths_Å": {"Si49–Cl81": 2.09, "Cl81–B80": 3.02}, "stiff_vibrations_per_cm": [2163], "bonded_neighbours_Å": {"Si49": "Cl81 2.09, Si41 2.35, Si48 2.35, Si52 2.41", "B80": "Cl82 1.73, Cl83 1.73", "Cl81": "Si49 2.09"}, "hirshfeld_charges_e": {"Si49": 0.1, "B80": 0.08, "Cl81": -0.1}, "moments_muB": {"cell": 1.0, "B80": 0.8}, "gap_eV": {"r²SCAN+rVV10": 1.55, "HSE06-D3(BJ)": 2.09}, "dipole_e_Å": -0.16}, {"state": "the surface after the step", "is": "a minimum", "lengths_Å": {"Si49–Cl81": 2.08}, "stiff_vibrations_per_cm": [2163], "bonded_neighbours_Å": {"Si49": "Cl81 2.08, Si48 2.35, Si41 2.35, Si52 2.41", "Cl81": "Si49 2.08"}, "hirshfeld_charges_e": {"Si49": 0.1, "Cl81": -0.12}, "gap_eV": {"r²SCAN+rVV10": 1.67, "HSE06-D3(BJ)": 2.1}, "band_edges_from_the_vacuum_eV": {"r²SCAN+rVV10": {"highest_filled": -5.46, "lowest_empty": -3.78}, "HSE06-D3(BJ)": {"highest_filled": -5.71, "lowest_empty": -3.61}}, "dipole_e_Å": -0.09}, {"state": "the leaving gas", "is": "a molecule of BCl₂", "bonded_neighbours_Å": {"B80": "Cl83 1.72, Cl82 1.72"}, "hirshfeld_charges_e": {"B80": 0.08}, "moments_muB": {"molecule": 1.0, "B80": 0.82}, "homo_lumo_gap_eV": {"r²SCAN+rVV10": 2.8, "HSE06-D3(BJ)": 3.63}}]}, "structures": {"about": "Positions in Å of the reacting groups and the atoms that hold them, with the vacuum along +z. The minima and saddles are r²SCAN+rVV10's. The slab is periodic in its plane, so two bonded atoms may be printed a cell apart.", "the path's start": "Si41 4.15 6.74 13.75; Si48 1.41 3.98 13.73; Si49 3.28 4.85 14.85; Si52 5.00 3.18 14.91; B80 2.76 5.07 17.11; Cl81 4.22 5.92 17.72; Cl82 1.26 6.04 16.98; Cl83 2.57 3.37 17.65", "the saddle": "Si41 4.17 6.74 13.68; Si48 1.41 3.99 13.74; Si49 3.25 4.93 14.86; Si52 4.94 3.22 14.94; B80 1.85 4.36 18.41; Cl81 2.81 5.70 16.82; Cl82 0.12 4.66 18.34; Cl83 2.53 2.76 18.16", "the path's end": "Si41 4.16 6.73 13.69; Si48 1.42 4.00 13.72; Si49 3.23 4.94 14.89; Si52 4.93 3.23 14.95; B80 1.40 3.93 18.96; Cl81 2.71 5.59 16.81; Cl82 -0.25 4.34 18.69; Cl83 2.12 2.40 18.62"}, "run_times": ["search for the step's paths with the learned potential PET-MAD and D3(BJ) (83 atoms): 2,527 s on 16 vCPUs (AMD EPYC).", "starts for a second search with the learned potential PET-MAD and D3(BJ) (83 atoms): 326 s on 8 vCPUs (AMD EPYC).", "searches for saddles and their ends with a learned potential, and not DFT (83 atoms): 34 s on one shared H100.", "single points on a second search's paths with the learned potential PET-MAD and D3(BJ) (83 atoms): 57 s on 4 vCPUs (AMD EPYC).", "search for the lowest product with the learned potential PET-MAD and D3(BJ) (83 atoms): 140 s on 16 vCPUs (AMD EPYC).", "first guesses at the step's saddles with the learned potential PET-MAD and D3(BJ) (83 atoms): 230 s on 16 vCPUs (AMD EPYC).", "relaxations with a learned potential, and not DFT (80 atoms): 14 s on one shared H100.", "checks of the proposed structures with the learned potential PET-MAD and D3(BJ) (83 atoms): 27 s on 8 vCPUs (AMD EPYC).", "single points of a molecule or a capped cluster in HSE06-D3(BJ), ωB97M-V, r²SCAN+rVV10, in a triple-zeta basis, in PySCF, 7 runs (3 to 17 atoms): 24 to 334 s each on 8 vCPUs (AMD EPYC, Intel Xeon).", "CCSD(T) of a molecule or a capped cluster in a triple-zeta basis, with MP2 in a quadruple-zeta one, in PySCF (13 atoms): 189 s on 16 vCPUs (AMD EPYC).", "CCSD(T) of a molecule or a capped cluster in a triple-zeta basis, with MP2 in a quadruple-zeta one, in PySCF, 3 runs (3 to 14 atoms): 21 to 99 s each on 8 vCPUs (AMD EPYC, Intel Xeon).", "CCSD(T) of a molecule or a capped cluster in a triple-zeta basis, with MP2 in a quadruple-zeta one, in PySCF, 3 runs (17 atoms): 1,361 to 1,519 s each on 32 vCPUs (AMD EPYC, Intel Xeon)."]}